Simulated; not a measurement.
{"formula": "Sr3Al2NbO9", "space_group": "P-3m1", "property": "relaxed structure and formation energy", "method": {"name": "r²SCAN", "program": "dft", "known_error": "On oxides and halides in our tests, it missed measured formation enthalpies by 0.07 eV per atom and volumes by 1% on average. Its competing phases and elements may have used any of our builds. Put on one zero, their energies agreed within 0.13 meV per atom in nine of ten, but about one magnetic run in fifty ended in another state."}, "notes": ["A learned potential took the relaxation's first steps, and DFT finished it. No distortion of lower symmetry was looked for, except any that an order of spins or orbitals brings, so the crystal may be unstable against one.", "The hull is built from a list of measured and predicted phases of these elements, in the same method. Most of those were relaxed by a learned potential and then loosely by DFT, which in a few left the potential's cell as it was.", "In our tests the cohesive energies of 22 transition metals missed by 0.4 eV per atom on average, and a compound carries its elements' errors in proportion.", "The states at the Fermi level are averaged over about 0.1 eV.", "A label such as Sr1 counts that element's sites, in the structure's order.", "The formation energy is relative to fcc Sr (ferromagnetic in r²SCAN, unlike the real metal; the moments lower that metal by about 8 meV per Sr atom), fcc Al, bcc Nb and O₂ molecules.", "Our list of phases has no other structure of this formula, so none was compared.", "r²SCAN can give a metal moments that are too large, or that the real one lacks, and can choose the wrong order."], "caution": "Some of these results are doubtful; see the notes after them.", "structure": {"cell": {"a": 5.453, "c": 6.724}, "sites": [["Sr", "1a", 0, 0, 0], ["Sr", "2d", "1/3", "2/3", 0.3239], ["Al", "2d", "1/3", "2/3", 0.8394], ["Nb", "1b", 0, 0, 0.5], ["O", "3e", 0.5, 0, 0], ["O", "6i", 0.1701, 0.8299, 0.671]], "relaxed_in": "r²SCAN", "before_relaxation": {"source": "a calculated one from the Alexandria database", "space_group": "P-3m1", "cell": {"a": 5.517, "c": 6.796}, "sites": [["Sr", "1a", 0, 0, 0], ["Sr", "2d", "1/3", "2/3", 0.3219], ["Al", "2d", "1/3", "2/3", 0.8416], ["Nb", "1b", 0, 0, 0.5], ["O", "3e", 0.5, 0, 0], ["O", "6i", 0.1707, 0.8293, 0.6719]]}}, "values": {"formation_energy_eV_per_atom": -3.146, "energy_above_hull_meV_per_atom": 36, "cohesive_energy_eV_per_atom": 6.12, "band_gap_eV": 0.0, "states_at_fermi_level_per_eV_per_atom": 0.22, "unenhanced_sommerfeld_coefficient_mJ_per_K2_per_mol_of_atoms": 0.51, "density_g_per_cm3": 5.31, "volume_Å3_per_atom": 11.55, "magnetic_order": "antiferromagnetic", "kind_of_order_is_decided_in_this_method": false, "net_moment_μB_per_formula_unit": 0.0, "dimensions_of_bonding": 3, "is_polar": false, "nearest_neighbours_Å": {"Al–O": 1.91, "Nb–O": 1.98, "Sr–O": 2.69}, "neighbours": {"Sr1": "12 O at 2.73 Å [SrO₁₂ cuboctahedron]", "Sr2": "12 O (3 at 2.69, 6 at 2.73 and 3 at 2.80 Å) [SrO₁₂ cuboctahedron]", "Al": "6 O at 1.91 Å [AlO₆ octahedron]", "Nb": "6 O at 1.98 Å [NbO₆ octahedron]", "O1": "2 Al at 1.91 Å (180° apart) and 4 Sr (2 at 2.69 and 2 at 2.73 Å)", "O2": "1 Al at 1.91 Å, 1 Nb at 1.98 Å (Al–O–Nb 179°) and 4 Sr (3 at 2.73 and 1 at 2.80 Å)"}, "shortest_distances_of_other_pairs_Å": {"Sr–Al": 3.26, "Sr–Nb": 3.36, "Al–Al": 3.82, "Sr–Sr": 3.83, "Al–Nb": 3.89}, "lowest_mixture_of_other_formulas": [{"formula": "Sr2AlNbO6", "space_group": "Fm-3m", "share_of_atoms": 0.667, "formation_energy_eV_per_atom": -3.295, "structure_is_from": "the Materials Project"}, {"formula": "SrAl2O4", "space_group": "P2_1", "share_of_atoms": 0.233, "formation_energy_eV_per_atom": -3.323, "structure_is_from": "the Materials Project"}, {"formula": "SrO2", "space_group": "C2/c", "share_of_atoms": 0.1, "formation_energy_eV_per_atom": -2.097, "structure_is_from": "OQMD"}], "energy_above_that_mixture_meV_per_atom": 36}, "notes_on_the_results": {"notes": ["Through its 12 O, Sr1 shares faces with 6 Sr, 6 Al and 2 Nb, and corners with 12 Sr. Through its 12 O, Sr2 shares faces with 6 Sr, 5 Al and 3 Nb, and corners with 12 Sr. Through its 6 O, Al shares faces with 8 Sr, and corners with 3 Al (Al–O–Al 180°) and 3 Nb. Through its 6 O, Nb shares faces with 8 Sr, and corners with 6 Al.", "The SrO₂ in the mixture lies 9 meV per atom below a measured form, which is in space group I4/mmm (COD 1010114).", "The magnetic order is undecided, since the lowest states are too close to rank with confidence.", "Its Fermi level lies about 0.3 eV below a gap of about 3.4 eV, with 2 holes between them for every 30 atoms. The crystal's carriers and moments are those of holes in its anions' p bands. A functional without exact exchange spreads such holes too far, and so can a hybrid on the same symmetric structure. A real crystal would probably trap them, on single anions or in bonds between two, and not be a magnetic metal."]}, "run_times": {"relaxation_and_ground_state": ["The learned potential PET-MAD, first guess at the structure, which DFT may not use (15 atoms): 12 s on 4 vCPUs (AMD EPYC).", "r²SCAN single point, 4 runs (15 atoms): from 7 s (135 k-points, light settings) to 13 s (72 k-points, spin-polarised) on 4 vCPUs (AMD EPYC), summing to 43 s.", "r²SCAN single point, 7 runs (spin-polarised): from 8 s to 31 s (both of those: 30 atoms, 72 k-points, light settings) on 16 vCPUs (AMD EPYC), summing to 2.1 min.", "r²SCAN relaxation (15 atoms, 288 k-points, spin-polarised, 5 steps): 14 s on 16 vCPUs (AMD EPYC).", "r²SCAN single point with band energies (30 atoms, 243 k-points, bands at 69 k-points, spin-polarised): 27 s on 16 vCPUs (AMD EPYC).", "Together these used 48 vCPU-minutes."]}}